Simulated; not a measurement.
{"formula": "ThNBr", "space_group": "P4/nmm", "property": "point defect", "of": {"defect": "O on Br's site"}, "method": {"name": "r²SCAN+rVV10 supercell at one k-point, searched from several starting structures in PBEsol, corrected for its size, and set against HSE06's band edges", "program": "VASP 6.6.1, with our DFT code for the band edges and the permittivity, and pydefect 0.10.1 for the correction", "known_error": "Twenty-four acceptors' levels were 0.26 eV from measured ones on average, and mostly too deep; formation energies were 0.5 eV off for Schottky and Frenkel pairs, nearly all in halides, and a like calculation of neutral oxygen vacancies was 0.8 eV off."}, "notes": ["Charges from +1 to −1 were calculated, in a supercell of 48 atoms whose images lie 11.2 Å apart. There, at one mean-value k-point, away from Γ, VASP relaxed eleven defect structures with PBEsol, and then, with r²SCAN+rVV10, the best at each charge that the defect held. A relaxation stops, often at its first step in the second functional, once it is predicted to gain under 4 meV more in the first or 8 meV in the second, and that gain is counted. One that runs out of steps may have up to 50 meV left. The size correction (after Kumagai and Oba) uses a static permittivity of 11 to 25 by axis.", "Br₂, N₂ and O₂ are taken as no richer than at 1000 K and 1 bar, and all else is at 0 K.", "The remaining notes are on the crystal's structure and ground state.", "The gap in r²SCAN+rVV10 is typically 20 to 30% too narrow, by our tests."], "caution": "Some of these results are doubtful; see the notes after them.", "structure": {"origin_choice": 2, "cell": {"a": 4.093, "c": 7.585}, "sites": [["Th", "2c", 0.25, 0.25, 0.1514], ["N", "2a", 0.75, 0.25, 0], ["Br", "2c", 0.25, 0.25, 0.6334]], "relaxed_in": "r²SCAN+rVV10", "starting_structure": "a calculated one from the Materials Project"}, "values": {"host_band_gap_eV": 3.63, "stable_charges": [1, -1], "transition_levels": [{"charges": "+1/-1", "above_valence_band_eV": 1.06, "below_conduction_band_eV": 2.56}], "formation_energy_with_fermi_level_at_valence_band_top_eV": {"+1": 2.01, "-1": 4.14}, "formation_energy_with_fermi_level_in_mid_gap_eV": 2.32, "growth_for_these_energies": {"favours_the_defect": "most", "chemical_potentials_from_elements_at_0_K_eV": {"O": -4.85, "Br": -2.72}, "in_equilibrium_with": ["N₂ gas at 1000 K and 1 bar", "solid Th₃N₄ from the Materials Project", "solid ThO₂ from the Materials Project"]}}, "ground_state": {"method": "r²SCAN+rVV10", "program": "our DFT code", "energy_above_hull_meV_per_atom": 0, "magnetic_order": "none"}, "notes_on_the_results": {"notes": ["Aligned by the mean electrostatic potential, HSE06's valence-band top lies 0.43 eV below r²SCAN+rVV10's, and its conduction-band bottom 0.33 eV above r²SCAN+rVV10's, whose gap is 2.87 eV with the supercell's settings. These values leave out spin–orbit coupling, which hardly changes the ground state's gap. Unless it is said below, a deep level stays put while those edges move, so its depth changes by that edge's shift.", "The level (+1/−1) takes more than one electron at once (negative U), and there the charge 0 lies 0.31 eV higher with its hole self-trapped (and its self-interaction taken out).", "At a charge of −1, it has 3 Th at 2.25 to 3.55 Å, 3 N at 2.65 to 3.18 Å and 2 Br at 3.43 Å, where Br had 6 Th at 3.32 to 3.93 Å, 4 N at 3.45 Å and 4 Br at 3.53 Å (of which 3 Th are now 3.87 to 4.42 Å away, 1 N is now 3.78 Å away and 2 Br are now 4.35 Å away), and lies 1.2 Å off the site. At a charge of +1, it has 4 N at 1.49 to 3.40 Å and 3 Th at 2.38 to 2.63 Å, where Br had 6 Th at 3.32 to 3.93 Å, 4 N at 3.45 Å and 4 Br at 3.53 Å (of which 3 Th are now 3.83 to 5.25 Å away and 4 Br are now 3.98 to 4.97 Å away), and lies 1.8 Å off the site.", "The following capture's numbers are only for information, and aren't settled, since one of its two states is never stable. At a charge of 0 the defect can capture an electron from the conduction-band bottom, which frees 2.87 eV. The atoms then move, by 9.1 amu^½ Å in mass-weighted distance, and give 0.99 eV to phonons, so the emission peaks at 1.88 eV. Of that relaxation, 0.22 eV is the correction for the cell's size, mostly for the ions' polarisation beyond it. The motion and its forces are only those within the cell. By the forces that set off that motion, the phonons' mean energy is 49 meV, and so the Huang–Rhys factor is 20. That makes the band 0.52 eV wide at half its height in the cold, and 0.60 eV at 300 K. The two states' parabolas cross 0.89 eV up, which is the classical barrier to capture without light. Any error in HSE06's gap passes into these energies. This capture is at the level (0/−1), 0.76 eV above the valence-band top and 2.87 eV below the conduction-band bottom. That isn't among the levels above, since the state at a charge of 0 misses being stable by 0.31 eV where it comes nearest. In that state the hole traps itself. 40% of its orbital is on one O, with 30% on one N and 12% on one Th, up to 4.4 Å away. The O's 2 bonds to Th, of 2.26 Å, lengthen by between 0.10 and 1.50 Å. The angle between those two bonds closes from 108° to 80°. Of the atoms that hold it, one N and one O close from 3.18 to 2.33 Å.", "Much of the conduction-band bottom lies on Th, whose 5f levels r²SCAN+rVV10 misplaces, so the defect's levels are less sure than usual.", "With the Fermi level at the valence-band top, the formation energy is 3.38 eV at a charge of 0. By these runs that charge is never stable.", "Only the nearest neighbours are listed, so longer bonds may be left out. HSE06 often makes so wide a gap too narrow, by a few tenths of an eV or, in the widest, by over 2 eV, so levels may lie further from one edge or both than is given, and one just inside the true gap may be missed. The edges' error also passes into the formation energies of charged states, and of those with a shallow or localised carrier.", "The remaining notes are on the crystal's structure and ground state.", "The crystal's strongest bonds, judged by their lengths, formed layers before its relaxation, and now form a three-dimensional network."]}, "run_times": {"this_property": ["Our DFT code, r²SCAN single point, 2 runs (6 atoms): 5 s (64 k-points) and 7 s (294 k-points) on 4 vCPUs (AMD EPYC).", "Our DFT code, r²SCAN single point with band energies, 2 runs (6 atoms, 64 k-points): 6 s (bands at 10 k-points) and 8 s (bands at 67 k-points) on 4 vCPUs (AMD EPYC).", "Our DFT code, HSE06 single point with band energies (6 atoms, 64 k-points, bands at 1 k-point): 24 s on 16 vCPUs (AMD EPYC).", "Our DFT code, r²SCAN single point with band energies (6 atoms, 144 k-points, bands at 4 k-points): 8 s on 4 vCPUs (AMD EPYC).", "Our DFT code, r²SCAN DFPT Γ-point phonons, permittivity and Born charges with their ground state (6 atoms, 64 k-points, further k-points of its own for the field's response): 33 s on 4 vCPUs (AMD EPYC).", "pydefect, finite-size charge corrections, 13 runs: 2 to 3 s each on 4 vCPUs, summing to 30 s.", "Its runs, timed or not, include those on the perfect crystal, and any on an element, but not those behind its hull of competing phases."]}}